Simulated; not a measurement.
{"formula": "Ni3Fe4(PO4)6", "space_group": "P-1", "property": "a calculation that gave no result", "of": {"calculation": "magnetocrystalline anisotropy", "settings": {"functional": "r2SCAN", "self-consistent": false}}, "method": {"name": "magnetocrystalline anisotropy, for the crystal as relaxed in r²SCAN+U (U = 2.4 eV on Ni and 2.5 eV on Fe)", "program": "dft"}, "notes": ["The remaining notes are on the crystal's structure and ground state.", "In our tests on oxides, the gap in r²SCAN with a U missed measured ones by 0.5 eV on average, and was about as often too wide as too narrow.", "r²SCAN+U can choose the wrong magnetic order, or give one to a crystal that really has none."], "structure": {"cell": {"a": 6.327, "b": 7.929, "c": 9.201, "alpha": 104.43, "beta": 108.68, "gamma": 101.24}, "sites": [["Ni", "1a", 0, 0, 0], ["Ni", "2i", 0.2663, 0.8023, 0.2738], ["Fe", "2i", 0.0489, 0.7252, 0.5256], ["Fe", "2i", 0.3902, 0.4521, 0.1202], ["P", "2i", 0.0909, 0.5951, 0.8342], ["P", "2i", 0.2355, 0.1458, 0.7758], ["P", "2i", 0.3974, 0.2254, 0.375], ["O", "2i", 0.022, 0.1907, 0.6692], ["O", "2i", 0.0614, 0.552, 0.6534], ["O", "2i", 0.1177, 0.7876, 0.9246], ["O", "2i", 0.1269, 0.5331, 0.1624], ["O", "2i", 0.2138, 0.9467, 0.7096], ["O", "2i", 0.2347, 0.1939, 0.9508], ["O", "2i", 0.2468, 0.2697, 0.4695], ["O", "2i", 0.2733, 0.0395, 0.2367], ["O", "2i", 0.3066, 0.5338, 0.914], ["O", "2i", 0.3684, 0.7736, 0.5002], ["O", "2i", 0.4541, 0.3695, 0.2982], ["O", "2i", 0.4631, 0.2628, 0.778]], "relaxed_in": "r²SCAN+U (U = 2.4 eV on Ni and 2.5 eV on Fe)", "starting_structure": "a measured one from the Crystallography Open Database"}, "ground_state": {"method": "r²SCAN+U", "program": "dft", "energy_above_hull_meV_per_atom": 0, "magnetic_order": "antiferromagnetic"}, "notes_on_the_results": {"notes": ["The anisotropy is not settled, since the spins' response to spin–orbit coupling comes out unstable. An unstable response may be the method's fault, or the calculated collinear order may be no minimum."]}, "run_times": {"this_calculation": ["r²SCAN single point with force-theorem magnetic anisotropy, stopped by an error, 2 runs (74 atoms, 18 k-points, spin-polarised): 6.2 to 6.8 min each on 16 vCPUs (AMD EPYC).", "r²SCAN single point with force-theorem magnetic anisotropy, stopped by an error (74 atoms, 18 k-points, spin-polarised): 5.5 min on 32 vCPUs (AMD EPYC).", "Together these used 6.4 vCPU-hours."]}}